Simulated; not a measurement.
{"material": "ZrO2 with Y on 6.25% of the cation sites and Mo on 3.12% of the cation sites, stress-free", "series": ["Fluorite oxides with 2 Y on cation sites and 1 Mo on cation sites, in a cell of 32 formula units, stress-free: the host changes", "ZrO2 with 2 X on cation sites and 1 Mo on cation sites, in a cell of 32 formula units, stress-free: the element X changes", "ZrO2 with 2n Y on cation sites and n Mo on cation sites, in a cell of 32 formula units, stress-free: the number n changes"], "method": "Plane-wave PAW DFT in our DFT code, with static nuclei, in a neutral periodic cell of 32 formula units, Zr29Y2MoO64. Structures were searched with the learned potential PET-MAD, which also proposed the steps, and relaxed on r²SCAN+rVV10's forces at the k-point (¼, ¼, ¼). Values in r²SCAN, PBEsol and LDA are each relaxed again in that functional, on its own lattice, and HSE06's are single points on the r²SCAN+rVV10 structures. Energies, gaps and charges are taken on four k-points that include Γ, after a search for lower electronic states, which also tries spin in the main method, and in the others if the gap is narrow. A gap is between the last filled and the first empty level there, a defect's included. The smooth cutoff is centred at 570 eV, or 510 eV in HSE06. The cell's edges are free and its angles held, but for the monoclinic phase's own. The polar phase's long axis is a, its polar and spacer layers alternate along b, and its polar axis is c. Space groups are those of the pure oxides. Each phase was tested for a plateau by relaxing its atoms further, towards 0.001 eV/Å, and then its cell if they moved, and any fall of over 0.5 meV per formula unit was kept. The cations are in one fixed quasi-random arrangement. Coordinations are Hoppe's effective ones, with their weighted bond lengths. The search for the tetragonal phase leans against forms in which Hf and Zr lose their eighth bond, and of two searches for a sevenfold phase, one that keeps it whole is preferred to one that half collapses. Two cells' levels are lined up by the mean electrostatic potential at their O atoms. There is no vibrational, surface or interface energy.", "known_errors": ["The checks against measurements give mean differences, for r²SCAN+rVV10 unless another method is named. Our marks were set beforehand. A value's is in brackets, and changes between compositions or stresses have to be within 50% of their size, with 80% going the right way.", "The polar phase's lattice constants, against measured ones of HfO2 with Ce, Y or Zr and of ZrO2: 0.6% off on 16 values (mark 1%). This met our marks.", "The HSE06 gap, against a film of Hf0.5Zr0.5O2: 6% too high on 1 value (mark 10%). This met our marks.", "The tetragonal phase's energy over the monoclinic's at 0 K, against the heats of that change in hot HfO2 and ZrO2: 28% too high on 2 values (mark 30%); the change is 98% off. This missed our marks.", "Whether the dopants with which one lab found a high remanent polarisation (Y, La, Sr, Ba, Nd, Sm and Er) favour polar over monoclinic HfO2, at 6.25%, more than those with a low one (Al, Ga, In, Mg, Co and Ni): 42 of 42 pairs go the right way. This met our marks. The order within either group wasn't tested.", "Which way HfO2's phases move with more Y, Sr, Ba, Mg or Ce, against experiment: 5 of 6 go the right way. This met our marks. The wrong one is Mg's.", "Other dopants weren't checked, nor the effects of vacancies or strain.", "VASP's r²SCAN+rVV10 differs by 6% on 23 energies (of 36 meV per formula unit on average).", "In undoped crystals, on 33 energies (of 47 meV per formula unit on average), the differences from the RPA are 6% for r²SCAN+rVV10, 33% for r²SCAN, 13% for PBEsol, 35% for LDA and 50% for HSE06.", "A doped cell's stress-free phases are searched twice, the second time harder. So a lower form may remain.", "Another quasi-random arrangement of the dopants changed 84 energies between phases by 24% on average, and 28 meV per formula unit at most."], "energy_over_the_polar_phase_meV_per_formula_unit": {"monoclinic (P2₁/c)": {"r²SCAN+rVV10": -26.3, "r²SCAN": -41.6, "PBEsol": -44.6, "LDA": -32.0, "HSE06": -52.3, "methods_agree_on_the_sign": "yes"}, "antipolar orthorhombic (Pbca)": {"r²SCAN+rVV10": -13.3, "r²SCAN": -8.6, "PBEsol": -10.7, "LDA": -13.4, "HSE06": -5.3, "methods_agree_on_the_sign": "yes"}, "tetragonal (P4₂/nmc)": {"r²SCAN+rVV10": -0.4, "r²SCAN": 3.2, "PBEsol": 1.2, "LDA": -18.9, "HSE06": 2.0, "methods_agree_on_the_sign": "no"}}, "lowest_of_these": {"r²SCAN+rVV10": "monoclinic", "r²SCAN": "monoclinic", "PBEsol": "monoclinic", "LDA": "monoclinic", "HSE06": "monoclinic"}, "r²SCAN+rVV10_over_the_polar_phase_in_two_other_quasi_random_arrangements_searched_once_meV_per_formula_unit": [{"monoclinic": -27.9, "antipolar": -13.0, "tetragonal": -10.8}, {"monoclinic": -28.2, "antipolar": -10.0, "tetragonal": -2.9}], "changes": {"from": "ZrO2, stress-free", "the monoclinic (P2₁/c) phase's energy over the polar phase's, in meV per formula unit": {"r²SCAN+rVV10": 7.9, "r²SCAN": 8.8, "PBEsol": 8.1, "LDA": 7.5, "HSE06": 10.4, "methods_agree_on_the_sign": "yes"}, "the antipolar orthorhombic (Pbca) phase's energy over the polar phase's, in meV per formula unit": {"r²SCAN+rVV10": 0.5, "r²SCAN": 1.4, "PBEsol": 0.5, "LDA": -0.2, "HSE06": 2.1, "methods_agree_on_the_sign": "too close to tell"}, "the tetragonal (P4₂/nmc) phase's energy over the polar phase's, in meV per formula unit": {"r²SCAN+rVV10": -27.2, "r²SCAN": -27.2, "PBEsol": -24.8, "LDA": -29.0, "HSE06": -29.7, "methods_agree_on_the_sign": "yes"}, "the polar phase's gap, in eV": {"r²SCAN+rVV10": -2.19, "r²SCAN": -2.15, "PBEsol": -1.93, "LDA": -1.98, "HSE06": -2.31, "methods_agree_on_the_sign": "yes"}, "the polar phase's last filled and first empty levels, in eV": {"HSE06": [0.05, -2.26]}}, "phases": {"polar orthorhombic (Pca2₁)": {"search": "PET-MAD relaxed 51 starts, of which 51 kept this phase, and r²SCAN+rVV10 refined 2.", "r²SCAN+rVV10": {"a_b_c_A": [5.283, 5.074, 5.096], "volume_per_cation_site_A3": 34.15, "by_element": {"Y": {"coordination": 6.7, "bond_A": 2.263, "bader_charge_e": 2.25}, "Zr": {"coordination": 6.7, "bond_A": 2.145, "bader_charge_e": 2.69}, "Mo": {"coordination": 5.8, "bond_A": 1.947, "bader_charge_e": 2.85}, "O": {"coordination": 3.3, "bond_A": 2.138, "bader_charge_e": -1.33}}, "mean_anion_shifts_from_fluorite_A": {"tetragonal_along_a": 0.358, "polar_along_c": 0.282, "antipolar_along_c": 0.275}, "rms_shift_from_the_pure_phase_A": 0.08}, "r²SCAN": {"a_b_c_A": [5.301, 5.086, 5.111]}, "PBEsol": {"a_b_c_A": [5.267, 5.063, 5.084]}, "LDA": {"a_b_c_A": [5.221, 5.028, 5.043]}, "gap_eV": {"r²SCAN+rVV10": 2.21, "r²SCAN": 2.25, "PBEsol": 1.94, "LDA": 1.92, "HSE06": 3.21}}, "monoclinic (P2₁/c)": {"search": "PET-MAD relaxed 51 starts, of which 51 kept this phase, and r²SCAN+rVV10 refined 2.", "r²SCAN+rVV10": {"a_b_c_A": [5.295, 5.137, 5.242], "angles_deg": [90.0, 90.0, 99.0], "volume_per_cation_site_A3": 35.2, "by_element": {"Y": {"coordination": 6.7, "bond_A": 2.254, "bader_charge_e": 2.24}, "Zr": {"coordination": 6.7, "bond_A": 2.142, "bader_charge_e": 2.68}, "Mo": {"coordination": 5.7, "bond_A": 1.948, "bader_charge_e": 2.85}, "O": {"coordination": 3.4, "bond_A": 2.137, "bader_charge_e": -1.33}}}, "r²SCAN": {"a_b_c_A": [5.344, 5.164, 5.233], "angles_deg": [90.0, 90.0, 99.3]}, "PBEsol": {"a_b_c_A": [5.303, 5.138, 5.22], "angles_deg": [90.0, 90.0, 99.5]}, "LDA": {"a_b_c_A": [5.244, 5.094, 5.191], "angles_deg": [90.0, 90.0, 99.4]}, "gap_eV": {"r²SCAN+rVV10": 2.18, "r²SCAN": 2.16, "PBEsol": 1.86, "LDA": 1.87, "HSE06": 3.15}, "last_filled_and_first_empty_levels'_shifts_from_the_polar_phase_eV": {"HSE06": [-0.01, -0.08]}}, "antipolar orthorhombic (Pbca)": {"search": "PET-MAD relaxed 51 starts, of which 51 kept this phase, and r²SCAN+rVV10 refined 2.", "r²SCAN+rVV10": {"a_b_c_A": [5.267, 5.044, 5.095], "volume_per_cation_site_A3": 33.84, "by_element": {"Y": {"coordination": 6.9, "bond_A": 2.27, "bader_charge_e": 2.25}, "Zr": {"coordination": 6.8, "bond_A": 2.148, "bader_charge_e": 2.69}, "Mo": {"coordination": 6.4, "bond_A": 1.976, "bader_charge_e": 2.85}, "O": {"coordination": 3.4, "bond_A": 2.141, "bader_charge_e": -1.33}}}, "r²SCAN": {"a_b_c_A": [5.276, 5.058, 5.11]}, "PBEsol": {"a_b_c_A": [5.254, 5.034, 5.083]}, "LDA": {"a_b_c_A": [5.216, 4.998, 5.041]}, "gap_eV": {"r²SCAN+rVV10": 2.28, "r²SCAN": 2.28, "PBEsol": 1.99, "LDA": 2.0, "HSE06": 3.28}, "last_filled_and_first_empty_levels'_shifts_from_the_polar_phase_eV": {"HSE06": [-0.13, -0.06]}}, "tetragonal (P4₂/nmc)": {"search": "PET-MAD relaxed 51 starts, of which 51 kept this phase, and r²SCAN+rVV10 refined 2.", "r²SCAN+rVV10": {"a_b_c_A": [5.192, 5.115, 5.096], "volume_per_cation_site_A3": 33.83, "by_element": {"Y": {"coordination": 7.7, "bond_A": 2.309, "bader_charge_e": 2.26}, "Zr": {"coordination": 6.7, "bond_A": 2.156, "bader_charge_e": 2.7}, "Mo": {"coordination": 4.0, "bond_A": 1.8, "bader_charge_e": 2.81}, "O": {"coordination": 3.3, "bond_A": 2.141, "bader_charge_e": -1.34}}, "rms_shift_from_the_pure_phase_A": 0.15, "share_of_Hf_and_Zr_with_eight_bonds_of_those_that_vacancies_allow": 1}, "r²SCAN": {"a_b_c_A": [5.223, 5.123, 5.108]}, "PBEsol": {"a_b_c_A": [5.16, 5.108, 5.083]}, "LDA": {"a_b_c_A": [5.052, 5.108, 5.052]}, "gap_eV": {"r²SCAN+rVV10": 2.78, "r²SCAN": 2.79, "PBEsol": 2.49, "LDA": 2.4, "HSE06": 3.79}, "last_filled_and_first_empty_levels'_shifts_from_the_polar_phase_eV": {"HSE06": [-0.17, 0.4]}}, "non-polar orthorhombic (Pbcn)": {"search": "PET-MAD relaxed 51 starts, of which 47 kept this phase, and r²SCAN+rVV10 refined 2.", "not_found": "In r²SCAN+rVV10 it relaxed to a structure nearer to the tetragonal phase. It ended 0.15 Å rms from the pure tetragonal phase, with 0 atoms over 0.7 Å from its sites, and 9% of the way to the polar phase. That end lies at -0.4 meV per formula unit from the polar phase."}}, "r²SCAN+rVV10_structure_of_the_polar_phase": {"cell_A": [[10.566, 0.0, 0.0], [0.0, 10.148, 0.0], [0.0, 0.0, 10.192]], "fractional_positions": {"Y": "0.0125 0.0078 0.0001; 0.5123 0.5041 0.5021", "Zr": "0.0160 0.0090 0.5002; 0.9842 0.2428 0.2518; 0.9860 0.2415 0.7482; 0.0146 0.5074 0.0000; 0.0132 0.5099 0.5001; 0.9818 0.7447 0.2541; 0.9825 0.7417 0.7505; 0.2345 0.0101 0.2488; 0.2343 0.0085 0.7481; 0.2625 0.2388 0.9919; 0.2677 0.2383 0.4983; 0.2350 0.5098 0.7503; 0.2702 0.7451 0.9981; 0.2618 0.7439 0.5031; 0.5159 0.0097 0.0011; 0.5153 0.0037 0.5007; 0.4914 0.2388 0.2550; 0.4852 0.2400 0.7506; 0.5165 0.5076 0.9986; 0.4868 0.7430 0.2484; 0.4853 0.7406 0.7486; 0.7367 0.0097 0.2501; 0.7351 0.0086 0.7508; 0.7662 0.2427 0.0013; 0.7669 0.2416 0.5019; 0.7336 0.5104 0.2498; 0.7344 0.5081 0.7505; 0.7666 0.7408 0.9972; 0.7622 0.7404 0.5003", "Mo": "0.2329 0.5111 0.2496", "O": "0.1374 0.1546 0.1297; 0.1180 0.1452 0.3759; 0.1339 0.1426 0.6233; 0.1236 0.1512 0.8699; 0.0709 0.4210 0.1918; 0.1897 0.4157 0.4141; 0.0712 0.4078 0.6742; 0.1834 0.4109 0.9314; 0.1485 0.6354 0.1344; 0.1133 0.6424 0.3749; 0.1321 0.6436 0.6264; 0.1156 0.6437 0.8800; 0.0730 0.9047 0.1884; 0.1843 0.9110 0.4318; 0.0669 0.9085 0.6787; 0.1896 0.9062 0.9236; 0.3838 0.1203 0.1257; 0.3669 0.0967 0.3753; 0.3838 0.1079 0.6236; 0.3677 0.1032 0.8748; 0.3085 0.3672 0.1861; 0.4296 0.3260 0.4248; 0.3190 0.3439 0.6751; 0.4302 0.3402 0.9320; 0.3836 0.6036 0.1285; 0.3481 0.6046 0.3643; 0.3768 0.6116 0.6280; 0.3676 0.6066 0.8765; 0.3219 0.8460 0.1751; 0.4346 0.8316 0.4317; 0.3190 0.8441 0.6777; 0.4378 0.8388 0.9311; 0.6359 0.1437 0.1264; 0.6165 0.1400 0.3758; 0.6348 0.1431 0.6254; 0.6140 0.1446 0.8773; 0.5641 0.4075 0.1795; 0.6886 0.4020 0.4214; 0.5710 0.4058 0.6923; 0.6847 0.4110 0.9347; 0.6334 0.6431 0.1236; 0.6182 0.6482 0.3712; 0.6357 0.6460 0.6289; 0.6172 0.6442 0.8755; 0.5668 0.9115 0.1816; 0.6838 0.9102 0.4313; 0.5658 0.9103 0.6809; 0.6834 0.9119 0.9318; 0.8797 0.1132 0.1319; 0.8679 0.1078 0.3771; 0.8860 0.1053 0.6260; 0.8609 0.1143 0.8717; 0.8240 0.3490 0.1767; 0.9393 0.3393 0.4322; 0.8203 0.3423 0.6780; 0.9378 0.3401 0.9311; 0.8888 0.6117 0.1249; 0.8644 0.6053 0.3760; 0.8838 0.6061 0.6246; 0.8668 0.5988 0.8756; 0.8179 0.8436 0.1774; 0.9320 0.8402 0.4304; 0.8159 0.8413 0.6790; 0.9276 0.8312 0.9229"}}, "run_times": ["one phase's search with PET-MAD, and its r²SCAN+rVV10 relaxations in our DFT code, 20 runs (96 atoms): 147 to 410 s each on 8 vCPUs (AMD EPYC, AMD EPYC 9755, Intel Xeon).", "tighter r²SCAN+rVV10 relaxations of the phases in our DFT code, 12 runs (96 atoms): 49 to 86 s each on 8 vCPUs (AMD EPYC 9755).", "r²SCAN+rVV10 single points in our DFT code, with a search for lower electronic states and Bader charges (96 atoms): 1,811 s on 8 vCPUs (AMD EPYC 9755).", "the phases, bands and saddle relaxed again in r²SCAN, in our DFT code, with steps from PET-MAD (96 atoms): 1,991 s on 8 vCPUs (AMD EPYC 9755).", "tighter r²SCAN relaxations of the phases in our DFT code (96 atoms): 256 s on 8 vCPUs (AMD EPYC 9755).", "r²SCAN single points in our DFT code, with a search for lower electronic states (96 atoms): 847 s on 8 vCPUs (AMD EPYC 9755).", "the phases, bands and saddle relaxed again in PBEsol, in our DFT code, with steps from PET-MAD (96 atoms): 1,164 s on 8 vCPUs (AMD EPYC 9755).", "tighter PBEsol relaxations of the phases in our DFT code (96 atoms): 205 s on 8 vCPUs (AMD EPYC 9755).", "PBEsol single points in our DFT code, with a search for lower electronic states (96 atoms): 138 s on 8 vCPUs (AMD EPYC 9755).", "the phases, bands and saddle relaxed again in LDA, in our DFT code, with steps from PET-MAD (96 atoms): 1,718 s on 8 vCPUs (AMD EPYC 9755).", "tighter LDA relaxations of the phases in our DFT code (96 atoms): 175 s on 8 vCPUs (AMD EPYC 9755).", "LDA single points in our DFT code, with a search for lower electronic states (96 atoms): 149 s on 8 vCPUs (AMD EPYC 9755).", "HSE06 single points in our DFT code, with a search for lower electronic states (96 atoms): 57 s on one H100.", "r²SCAN+rVV10 single points in our DFT code, with a search for lower electronic states, 2 runs (96 atoms): 186 to 531 s each on 8 vCPUs (AMD EPYC 9755)."]}